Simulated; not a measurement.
{"formula": "BaPd2As2", "space_group": "I4/mmm", "property": "Raman spectrum", "method": {"name": "harmonic modes at Γ, from force constants by perturbation theory in r²SCAN", "program": "The DFT code, with our own scripts for the modes and their symmetries", "known_error": "In our tests on 8 metals, half of 23 measured Raman lines were met within 2.1%, but three were 13 to 15% off."}, "notes": ["The lines' areas aren't calculated.", "The k-points can move a metal's low modes far: in our tests a denser mesh raised one by half in one metal, and made a large imaginary one real in another."], "caution": "Some of these results are doubtful; see the notes after them.", "structure": {"cell": {"a": 4.521, "c": 20.771}, "sites": [["Ba", "4e", 0, 0, 0.1239], ["Pd", "4c", 0, 0.5, 0], ["Pd", "4e", 0, 0, 0.3054], ["As", "4d", 0, 0.5, 0.25], ["As", "4e", 0, 0, 0.4337]], "relaxed_in": "r²SCAN", "starting_structure": "a calculated one from the Materials Project"}, "values": {"lines_allowed_by_symmetry": 8, "strongest_line_cm-1": null, "strongest_line_percent_of_area": null, "strongest_line_efficiency_1e-9_per_cm_per_sr": null, "total_efficiency_1e-9_per_cm_per_sr": null, "lines": [{"frequency_cm-1": 65, "symmetry": "Eg", "kinetic_energy_and_motion": "Pd 39%, Ba 33%, As 28%"}, {"frequency_cm-1": 82, "symmetry": "Eg", "kinetic_energy_and_motion": "Ba 49%, As 29%, Pd 23%"}, {"frequency_cm-1": 103, "symmetry": "A1g", "kinetic_energy_and_motion": "Ba 99%"}, {"frequency_cm-1": 122, "symmetry": "A1g", "kinetic_energy_and_motion": "Pd 99%"}, {"frequency_cm-1": 141, "symmetry": "Eg", "kinetic_energy_and_motion": "As 82%, Ba 16%"}, {"frequency_cm-1": 144, "symmetry": "B1g", "kinetic_energy_and_motion": "As 100%"}, {"frequency_cm-1": 189, "symmetry": "Eg", "kinetic_energy_and_motion": "As 62%, Pd 37%; stretches Pd–As"}, {"frequency_cm-1": 193, "symmetry": "A1g", "kinetic_energy_and_motion": "As 100%; stretches Pd–As"}], "optical_modes_by_where_symmetry_allows_them": {"Raman": "3A1g + B1g + 4Eg", "infrared": "4A2u + 5Eu", "neither Raman nor infrared": "B2u"}}, "ground_state": {"method": "r²SCAN", "program": "dft", "energy_above_hull_meV_per_atom": 0, "magnetic_order": "none"}, "notes_on_the_results": {"notes": ["In r²SCAN the crystal has no gap, so any laser would be in resonance.", "A separate calculation of its harmonic spectrum, by frozen waves, found no imaginary mode at its own wavevectors."]}, "run_times": {"this_property": ["r²SCAN DFPT Γ-point phonons with their ground state (10 atoms, 512 k-points): 55 min on 16 vCPUs (Intel Xeon)."]}}